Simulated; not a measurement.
{"formula": "K2Ag2PaSe4", "space_group": "C2/m", "property": "magnetic ground state among collinear orders", "method": {"name": "r²SCAN+rVV10", "program": "dft", "known_error": "On compounds of Ce, Yb and the actinides in our tests, it told rightly whether a magnet has a net moment or is an antiferromagnet in 29 of 41, and gave moments to 30 of 43 that have no magnetic order. Its competing phases and elements may have used any of our builds. Put on one zero, their energies agreed within 0.13 meV per atom in nine of ten, but about one magnetic run in fifty ended in another state."}, "notes": ["The moments are spins alone, and a site's is that within a sphere whose radius is about 0.4 of its atom's shortest bond.", "The values with spin–orbit coupling rest on a further run, with no atom moved and the spins started along c. All the others leave it out.", "Few compounds of Pa have been made, so a missing competing phase is likelier than usual.", "A partly filled 5f shell has several states in r²SCAN, and a calculation can end in one that is up to 0.1 eV per atom above the lowest, with another gap and another ranking of the magnetic orders.", "The moments on protactinium are the spins alone, without the orbital moment, which opposes the spin and is usually as large or larger. The real moments on protactinium, and their order, may be quite different, or they may vanish.", "The fillings of the 5f orbitals in these states weren't compared, so some of the difference between them may not be a coupling of the spins.", "r²SCAN puts the filled 5f levels of protactinium too high and the empty ones too low, so the real gap may be much wider than r²SCAN's.", "With spin–orbit coupling a gap in r²SCAN+rVV10 is usually too narrow, so it needn't be nearer the real one than the gap without."], "caution": "Some of these results are doubtful; see the notes after them.", "structure": {"cell": {"a": 15.36, "b": 4.241, "c": 7.889, "beta": 110.69}, "sites": [["K", "4i", 0.1355, 0, 0.5724], ["Ag", "4i", 0.3164, 0, 0.0128], ["Pa", "2a", 0, 0, 0], ["Se", "4i", 0.1967, 0, 0.206], ["Se", "4i", 0.4895, 0, 0.2446]], "relaxed_in": "r²SCAN+rVV10", "starting_structure": "a calculated one from the Alexandria database"}, "values": {"magnetic_order": "antiferromagnetic", "kind_of_order_is_decided_in_this_method": true, "net_moment_μB_per_formula_unit": 0.0, "site_moments_μB": {"Pa": [0.99, -0.99]}, "with_spin_orbit": {"sizes_of_spin_moments_μB": {"Pa": 0.9}}, "without_it_on_the_same_k_points": {"sizes_of_spin_moments_μB": {"Pa": 0.99}}, "list_of_orders": [{"order": "the ground state's order (spins opposed in all of the Pa–Pa pairs at 4.19 Å and 1/3 at 7.95 Å)", "energy_meV_per_magnetic_atom": -97}, {"order": "spins opposed in all of the Pa–Pa pairs at 4.19 Å and 2/3 at 7.95 Å", "energy_meV_per_magnetic_atom": -82}, {"order": "spins opposed in none of the Pa–Pa pairs at 4.19 Å and 2/3 at 7.95 Å", "energy_meV_per_magnetic_atom": 0.0}, {"order": "parallel spins", "energy_meV_per_magnetic_atom": 0}]}, "ground_state": {"method": "r²SCAN+rVV10", "program": "dft", "energy_above_hull_meV_per_atom": 0}, "notes_on_the_results": {"notes": ["By their coarse meshes of k-points, the list's energies can be several meV off.", "Spins are opposed in all of the Pa–Pa pairs at 4.24 Å. The spins form alternating (110) layers, 4.1 Å apart.", "This is the lowest state found from seven collinear starts. The list's distances and energies, per Pa, are from rougher runs with fewer k-points, on the structure relaxed from parallel spins. With the two compared states relaxed and with the full k-points, this state lies 93 meV per Pa below parallel spins. The list leaves out further states, from +1.1 up.", "The ground state's band edges weren't searched for again with spin–orbit coupling, so its gap with that may be too wide."]}}